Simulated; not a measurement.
{"formula": "YScO2S", "space_group": "P4mm", "property": "Pockels effect", "method": {"name": "r²SCAN perturbation theory for χ⁽²⁾, the Raman tensors, the Born charges and the vibrations at Γ, in a clamped cell at 0 K and at low optical frequency", "program": "The DFT code, with our own scripts for combining those by Veithen, Gonze and Ghosez's formula", "known_error": "In our tests on ten bulk crystals with gaps over 1.5 eV in r²SCAN, a main entry was typically 16% from the measured one and 0.6 to 1.3 times it, but three or four times off against films of AlN and GaN, and other entries were rougher."}, "notes": ["r is in Voigt's notation, with x, y and z along a, b and c. Symmetry gives the entries that aren't listed, and all change sign in the inverted crystal.", "Each largest value is over all polarisations of the light and directions of the field. The field's sense, which isn't given, is the one that makes r positive, and its parts' signs follow that.", "A field E changes the refractive index n by −n³rE/2.", "The remaining notes are on the crystal's structure and ground state.", "The gap in r²SCAN is typically 20 to 30% too narrow, by our tests."], "values": {"largest_r_pm_per_V": 5.33, "largest_n3r_pm_per_V": 51.0, "largest_n3r_over_the_permittivity_along_the_field_pm_per_V": 5.28, "of_the_largest_r": {"light_polarised": "along c", "field": "along c", "electrons_part_pm_per_V": 3.44, "ions_part_pm_per_V": 1.89, "clamped_permittivity_along_the_field": 9.65, "vibrations_that_give_most": [{"frequency_cm-1": 255, "part_pm_per_V": 0.82, "kinetic_energy": "47% on Y and 42% on S"}, {"frequency_cm-1": 478, "part_pm_per_V": 0.67, "kinetic_energy": "82% on O"}, {"frequency_cm-1": 353, "part_pm_per_V": 0.39, "kinetic_energy": "62% on Sc and 34% on S"}]}, "r_pm_per_V": {"r33": -5.33, "r51": 4.04, "r13": 2.7}, "electrons_parts_pm_per_V": {"r33": -3.44, "r51": 1.22, "r13": 1.2}, "ions_parts_pm_per_V": {"r33": -1.89, "r51": 2.82, "r13": 1.5}, "refractive_indices_for_light_polarised": {"across c": 2.14, "along c": 2.123}}, "structure": {"cell": {"a": 3.82, "c": 5.832}, "sites": [["Y", "1a", 0, 0, 0], ["Sc", "1b", 0.5, 0.5, 0.3408], ["O", "2c", 0.5, 0, 0.2156], ["S", "1b", 0.5, 0.5, 0.7695]], "relaxed_in": "r²SCAN", "starting_structure": "a calculated one from the Open Quantum Materials Database"}, "ground_state": {"method": "r²SCAN", "program": "dft", "energy_above_hull_meV_per_atom": 38, "magnetic_order": "none"}, "notes_on_the_results": {"notes": ["The electrons' response keeps r²SCAN's own gap, which is about 3.8 eV on its k-mesh, though a mesh can miss the band edges. The cell is clamped, as above its acoustic resonances, so the part that a piezoelectric strain adds is left out.", "The product n³r is largest for about the same light and field as r.", "The ratio of n³r to the clamped permittivity along the field is largest for about the same light and field as r."]}, "run_times": {"this_property": ["r²SCAN DFPT Raman tensors and χ⁽²⁾ with their ground state (5 atoms, 48 k-points, 320-point k-mesh for the density and further k-points of its own for the field's response): 32 s on 16 vCPUs (Intel Xeon).", "r²SCAN DFPT Γ-point phonons, permittivity and Born charges with their ground state (5 atoms, 100 k-points, further k-points of its own for the field's response): 19 s on 4 vCPUs (AMD EPYC).", "Together these used 9.8 vCPU-minutes."]}}